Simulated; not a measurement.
{"material": "PdGa₅ on GaN(0001)", "family": "contacts to nitride semiconductors", "design": {"semiconductor": "GaN", "face": "(0001)", "contact": "PdGa5"}, "name": "PdGa₅ on GaN(0001)", "semiconductor": "GaN", "semiconductor_face": "(0001)", "contact": "PdGa5", "contact_structure": "relaxed from COD 1522867", "contact_space_group": "I4/mcm", "spin": "none, so any magnetic order is left out", "terminating_element": null, "segregated_element": null, "method": "Periodic cells of alternating semiconductor and contact, each with two interfaces and its own orientation of the contact, which takes the strain. The learned potential PET-MAD chose each cell's endings and arrangement. Our DFT code then relaxed all but the semiconductor's middle in r²SCAN (PAW, 480 eV). A barrier joins r²SCAN's Fermi level to the bulk's HSE06 band edges through the electrostatic potential in that middle, with spin–orbit coupling in the valence edge. It is the named face's, and the interface energy is the mean of that face's and the opposite one's. The interface energy is against the bulk semiconductor and the strained contact, whose strain energy is the learned potential's, at the chemical potentials given, which are in the middle of any range that is left free, and against the pure element for any added atoms. That with no reservoir has each cell at the potentials that favour it least, of those that the two crystals allow. A relaxation has settled once its forces are under 0.12 eV/Å and the next step promises under 0.03 eV, or once they are under 0.35 eV/Å and two steps have gained under 0.03 eV.", "check_against_measurements": {"summary": "This method failed its comparison with measurements on such contacts. Against published electron barriers of 13 contacts on GaN and AlN, it was 1.16 eV off (root mean square), though studies of n-type and p-type layers differ by more than that among themselves. Within one study, the difference between two contacts was 1.00 eV off, which is worse than the 0.42 eV of predicting none. AlGaN₂, BN, most compounds and interface energies are unchecked. That comparison came before the search was made to favour stoichiometric faces, and a rerun of most of its cases was still worse than predicting none. The calculated gaps of GaN and AlN are 3.15 and 5.61 eV, against a measured 3.43 (Liu et al., MRS Proceedings) and 6.02 (Physical Review B 82, 075208, 2010). So these values are this method's, and aren't known to be a real contact's.", "properties": {}}, "notes": ["on this polar face the barrier is rough, as the potential's slope in the semiconductor's middle is followed in a straight line to the face", "every interface is clean and at 0 K; the search lets the outer 3 to 4 Å of each crystal mix, which for a reactive metal can take up most or all of the contact, as that may be only 11 Å thick", "the search is short and can miss the lowest arrangement, and the barriers have no image lowering or band bending", "the k-mesh is shifted to leave out the zone's centre, so states at a band's very edge aren't sampled; a negative barrier means that the Fermi level lies in the band, and its size is rough", "VASP supplied the band edges' small steps from the k-mesh to the true extrema, and the spin–orbit shift", "in choosing the cells, any more or less N than a stoichiometric face has was priced at whichever end of the semiconductor's range of chemical potentials favours it least", "the search could add or remove outer atoms, so the element that meets the contact needn't be the one that usually ends this face"], "electron_barrier_eV": 0.93, "hole_barrier_eV": 2.22, "hse06_band_gap_eV": 3.15, "interface_energy_J_per_m2": 0.99, "interface_energy_with_no_reservoir_J_per_m2": 1.16, "values_are": "means over the cells", "cells_without_a_result": 0, "barrier_standard_error_eV": 0.19, "barrier_standard_error_is": "from the 0.27 eV by which such a contact's cells usually scatter", "chemical_potentials_against_the_elements_eV": {"Ga": -0.13, "N": -1.17, "Pd": -0.66}, "cells": [{"contact_face": "(103)", "contact_strains_percent": [1.8, -0.9], "area_angstrom2": 70.4, "formula": "Ga116N72Pd11", "electron_barrier_eV": 0.9, "hole_barrier_eV": 2.25, "interface_energy_J_per_m2": 0.99, "rough_electron_barrier_at_the_opposite_face_eV": 1.0, "k_mesh": [4, 2, 1], "largest_force_eV_per_angstrom": 0.119, "relaxation_settled": true, "thickest_mixed_layer_angstrom": 0.0, "contact_atoms": 55, "contact_atoms_over_3.6_angstrom_from_the_semiconductors": 38, "structure_from_the_learned_potential": {"lattice_angstrom": [[-6.377, 0.0, 0.0], [3.188, -11.045, 0.0], [0.027, 0.336, 37.244]], "species": ["Ga", "Ga", "Ga", "Ga", "Ga", "Pd", "Pd", "Pd", "Ga", "Ga", "Ga", "Ga", "Ga", "Ga", "Ga", "N", "N", "N", "N", "N", "N", "N", "N", "Ga", "Ga", "Ga", "Ga", "Ga", "Ga", "Ga", "Ga", "N", "N", "N", "N", "N", "N", "N", "N", "Ga", "Ga", "Ga", "Ga", "Ga", "Ga", "Ga", "Ga", "N", "N", "N", "N", "N", "N", "N", "N", "Ga", "Ga", "Ga", "Ga", "Ga", "Ga", "Ga", "Ga", "N", "N", "N", "N", "N", "N", "N", "N", "Ga", "Ga", "Ga", "Ga", "Ga", "Ga", "Ga", "Ga", "N", "N", "N", "N", "N", "N", "N", "N", "Ga", "Ga", "Ga", "Ga", "Ga", "Ga", "Ga", "Ga", "N", "N", "N", "N", "N", "N", "N", "N", "Ga", "Ga", "Ga", "Ga", "Ga", "Ga", "Ga", "Ga", "N", "N", "N", "N", "N", "N", "N", "N", "Ga", "Ga", "Ga", "Ga", "Ga", "Ga", "Ga", "Ga", "N", "N", "N", "N", "N", "N", "N", "N", "Ga", "Ga", "Ga", "Ga", "Ga", "Ga", "Ga", "Ga", "N", "N", "N", "N", "N", "N", "N", "N", "Ga", "Ga", "Ga", "Ga", "Ga", "Ga", "Ga", "Ga", "Pd", "Ga", "Ga", "Ga", "Ga", "Ga", "Ga", "Ga", "Pd", "Pd", "Ga", "Ga", "Ga", "Pd", "Ga", "Ga", "Ga", "Ga", "Ga", "Ga", "Pd", "Ga", "Ga", "Ga", "Ga", "Ga", "Pd", "Ga", "Ga", "Ga", "Ga", "Ga", "Pd", "Ga", "Ga", "Ga", "Ga", "Ga", "Pd", "Ga"], "cartesian_positions_angstrom": [[-3.726, -9.102, -14.907], [-4.74, -5.809, -14.702], [-0.438, -4.114, -14.296], [0.028, -8.347, -14.563], [-3.66, -1.506, -14.644], [-1.579, -10.319, -14.155], [-3.112, -3.844, -14.022], [1.81, -7.783, -12.907], [-1.489, -2.418, -12.618], [-0.181, -6.065, -12.607], [-5.011, -2.801, -12.677], [-0.162, -0.095, -12.618], [-2.984, -5.793, -12.569], [-1.913, -8.241, -12.629], [0.331, -10.948, -12.607], [-1.594, -2.734, -10.685], [-0.002, -5.56, -10.703], [-4.797, -2.765, -10.735], [0.024, -11.036, -10.685], [-3.166, -5.526, -10.651], [1.611, -8.261, -10.707], [-1.609, -8.306, -10.689], [-6.375, 0.004, -10.665], [-3.188, -3.674, -10.089], [-0.013, -3.706, -10.077], [1.606, -6.458, -10.041], [-4.772, -0.908, -10.075], [0.023, -9.172, -10.087], [-3.215, -9.197, -10.044], [-1.583, -0.907, -9.989], [-1.59, -6.471, -9.996], [-3.189, -3.677, -8.128], [0.0, -3.688, -8.125], [-4.775, -0.922, -8.122], [1.597, -6.437, -8.091], [0.003, -9.199, -8.12], [-1.59, -0.919, -8.069], [-1.589, -6.448, -8.072], [-3.188, -9.205, -8.093], [-4.781, -2.76, -7.472], [-3.19, -5.514, -7.457], [-1.594, -2.769, -7.46], [1.594, -8.282, -7.457], [-6.364, 0.002, -7.451], [-0.002, -11.035, -7.458], [0.008, -5.52, -7.449], [-1.59, -8.294, -7.45], [-1.592, -8.285, -5.505], [-3.187, -5.519, -5.51], [-4.782, -2.762, -5.52], [1.594, -8.284, -5.508], [0.002, -5.52, -5.505], [-1.593, -2.765, -5.513], [-0.0, -11.043, -5.51], [0.004, -0.001, -5.506], [-3.188, -9.204, -4.865], [1.597, -6.442, -4.866], [0.002, -3.68, -4.866], [0.002, -9.203, -4.864], [-1.593, -6.442, -4.867], [-3.188, -3.68, -4.867], [-4.78, -0.922, -4.866], [-1.593, -0.921, -4.87], [-3.188, -9.204, -2.917], [1.594, -6.443, -2.917], [0.0, -3.682, -2.917], [0.0, -9.204, -2.917], [-1.594, -6.443, -2.917], [-3.188, -3.682, -2.917], [-4.783, -0.92, -2.917], [-1.594, -0.92, -2.917], [-1.594, -8.284, -2.277], [-3.188, -5.522, -2.277], [-4.783, -2.761, -2.277], [1.594, -8.284, -2.277], [0.0, -5.522, -2.277], [-1.594, -2.761, -2.277], [0.0, -11.045, -2.277], [0.0, 0.0, -2.277], [-1.594, -8.284, -0.32], [-3.188, -5.522, -0.32], [-4.783, -2.761, -0.32], [1.594, -8.284, -0.32], [0.0, -5.522, -0.32], [-1.594, -2.761, -0.32], [0.0, -11.045, -0.32], [0.0, 0.0, -0.32], [-3.188, -9.204, 0.32], [1.594, -6.443, 0.32], [0.0, -3.682, 0.32], [0.0, -9.204, 0.32], [-1.594, -6.443, 0.32], [-3.188, -3.682, 0.32], [-4.783, -0.92, 0.32], [-1.594, -0.92, 0.32], [-3.188, -9.204, 2.277], [1.594, -6.443, 2.277], [0.0, -3.682, 2.277], [0.0, -9.204, 2.277], [-1.594, -6.443, 2.277], [-3.188, -3.682, 2.277], [-4.783, -0.92, 2.277], [-1.594, -0.92, 2.277], [-1.594, -8.284, 2.917], [-3.188, -5.522, 2.917], [-4.783, -2.761, 2.917], [1.594, -8.284, 2.917], [0.0, -5.522, 2.917], [-1.594, -2.761, 2.917], [0.0, -11.045, 2.917], [0.0, 0.0, 2.917], [-1.593, -8.28, 4.873], [-3.187, -5.523, 4.88], [-4.784, -2.766, 4.878], [1.595, -8.281, 4.883], [-0.003, -5.523, 4.88], [-1.597, -2.763, 4.878], [-0.002, -11.045, 4.876], [-0.003, -0.002, 4.876], [-3.18, -9.205, 5.495], [1.594, -6.434, 5.504], [-0.004, -3.682, 5.506], [-0.004, -9.202, 5.496], [-1.595, -6.444, 5.51], [-3.188, -3.684, 5.508], [-4.784, -0.925, 5.497], [-1.597, -0.924, 5.502], [-3.17, -9.206, 7.458], [-0.007, -9.199, 7.462], [1.594, -6.425, 7.476], [-4.787, -0.931, 7.459], [-3.189, -3.69, 7.476], [-0.011, -3.683, 7.473], [-1.604, -0.924, 7.469], [-1.596, -6.446, 7.482], [1.604, -8.283, 8.032], [-1.59, -8.279, 8.112], [-0.011, -5.516, 8.101], [-0.002, -0.004, 8.07], [-3.18, -5.522, 8.11], [-3.202, 0.004, 8.072], [-4.788, -2.771, 8.087], [-1.602, -2.765, 8.105], [1.623, -8.279, 9.973], [-6.383, -0.009, 10.026], [-0.032, -11.027, 10.037], [-0.018, -5.512, 10.083], [-4.79, -2.779, 10.045], [-1.586, -8.274, 10.119], [-1.615, -2.772, 10.081], [-3.169, -5.533, 10.105], [-1.582, -6.426, 10.774], [0.049, -9.199, 10.686], [-1.616, -0.919, 10.668], [-3.204, -9.222, 10.696], [-4.795, -0.933, 10.675], [1.598, -6.459, 10.643], [-0.005, -3.654, 10.75], [-3.211, -3.675, 10.761], [1.385, -8.783, 12.86], [-1.775, -0.472, 13.077], [1.022, -6.195, 13.068], [-4.634, -1.387, 13.187], [-2.741, -9.969, 13.223], [-3.362, -4.07, 13.308], [0.101, -3.688, 13.329], [-0.97, -8.073, 13.363], [-0.535, -10.284, 14.503], [-1.46, -5.725, 13.962], [-3.54, -7.164, 14.64], [1.789, -9.503, 15.183], [-2.417, -1.505, 15.268], [-4.732, -2.829, 15.347], [-5.808, -0.42, 15.525], [0.85, -5.414, 15.502], [-2.331, -4.117, 15.838], [-1.443, -6.716, 16.308], [-0.576, -9.688, 16.876], [-0.483, -2.595, 16.876], [1.823, -10.922, 17.209], [-3.627, -8.342, 17.327], [-3.832, -1.316, 17.6], [-4.49, -4.043, 17.616], [0.869, -6.674, 18.008], [-2.416, -10.666, 18.612], [-1.382, -7.921, 18.516], [-2.24, -5.349, 18.527], [0.88, -9.332, 19.12], [-1.607, -1.464, 19.042], [-0.313, -3.722, 19.537], [-3.566, -7.491, 20.019], [-4.572, -5.108, 19.92], [-3.939, -2.529, 20.166], [-0.362, -6.494, 20.598], [-1.46, -9.259, 20.671], [-5.77, -0.749, 21.09], [-2.293, -4.779, 21.156], [-1.493, -2.151, 21.344], [1.155, -10.582, 21.336]]}, "structure_relaxed_in_r2scan": {"lattice_angstrom": [[-6.377, 0.0, 0.0], [3.188, -11.045, 0.0], [0.117, 0.34, 37.183]], "species": ["Ga", "Ga", "Ga", "Ga", "Ga", "Pd", "Pd", "Pd", "Ga", "Ga", "Ga", "Ga", "Ga", "Ga", "Ga", "N", "N", "N", "N", "N", "N", "N", "N", "Ga", "Ga", "Ga", "Ga", "Ga", "Ga", "Ga", "Ga", "N", "N", "N", "N", "N", "N", "N", "N", "Ga", "Ga", "Ga", "Ga", "Ga", "Ga", "Ga", "Ga", "N", "N", "N", "N", "N", "N", "N", "N", "Ga", "Ga", "Ga", "Ga", "Ga", "Ga", "Ga", "Ga", "N", "N", "N", "N", "N", "N", "N", "N", "Ga", "Ga", "Ga", "Ga", "Ga", "Ga", "Ga", "Ga", "N", "N", "N", "N", "N", "N", "N", "N", "Ga", "Ga", "Ga", "Ga", "Ga", "Ga", "Ga", "Ga", "N", "N", "N", "N", "N", "N", "N", "N", "Ga", "Ga", "Ga", "Ga", "Ga", "Ga", "Ga", "Ga", "N", "N", "N", "N", "N", "N", "N", "N", "Ga", "Ga", "Ga", "Ga", "Ga", "Ga", "Ga", "Ga", "N", "N", "N", "N", "N", "N", "N", "N", "Ga", "Ga", "Ga", "Ga", "Ga", "Ga", "Ga", "Ga", "N", "N", "N", "N", "N", "N", "N", "N", "Ga", "Ga", "Ga", "Ga", "Ga", "Ga", "Ga", "Ga", "Pd", "Ga", "Ga", "Ga", "Ga", "Ga", "Ga", "Ga", "Pd", "Pd", "Ga", "Ga", "Ga", "Pd", "Ga", "Ga", "Ga", "Ga", "Ga", "Ga", "Pd", "Ga", "Ga", "Ga", "Ga", "Ga", "Pd", "Ga", "Ga", "Ga", "Ga", "Ga", "Pd", "Ga", "Ga", "Ga", "Ga", "Ga", "Pd", "Ga"], "cartesian_positions_angstrom": [[-3.735, -9.095, -14.846], [-4.723, -5.782, -14.609], [-0.442, -4.087, -14.293], [-0.005, -8.314, -14.526], [-3.725, -1.514, -14.638], [-1.566, -10.321, -14.136], [-3.094, -3.799, -13.976], [1.807, -7.785, -12.875], [-1.47, -2.416, -12.617], [-0.188, -6.072, -12.618], [-5.028, -2.754, -12.68], [-0.138, -0.151, -12.621], [-2.936, -5.788, -12.578], [-1.951, -8.226, -12.632], [0.336, -10.948, -12.61], [-1.596, -2.724, -10.682], [-0.005, -5.56, -10.709], [-4.799, -2.761, -10.734], [0.026, -11.03, -10.69], [-3.162, -5.532, -10.654], [1.6, -8.265, -10.678], [-1.616, -8.302, -10.686], [-6.381, 0.008, -10.667], [-3.19, -3.676, -10.107], [-0.015, -3.704, -10.086], [1.604, -6.457, -10.05], [-4.775, -0.905, -10.078], [0.012, -9.168, -10.084], [-3.221, -9.194, -10.043], [-1.585, -0.902, -9.987], [-1.59, -6.469, -9.993], [-3.189, -3.68, -8.133], [-0.002, -3.69, -8.126], [-4.776, -0.922, -8.12], [1.597, -6.438, -8.089], [-0.002, -9.202, -8.11], [-1.592, -0.919, -8.064], [-1.588, -6.45, -8.066], [-3.189, -9.207, -8.085], [-4.781, -2.765, -7.481], [-3.191, -5.515, -7.462], [-1.597, -2.773, -7.467], [1.591, -8.283, -7.461], [-6.365, 0.002, -7.452], [-0.005, -11.036, -7.457], [0.009, -5.521, -7.452], [-1.593, -8.296, -7.447], [-1.593, -8.283, -5.499], [-3.187, -5.517, -5.509], [-4.783, -2.761, -5.523], [1.593, -8.282, -5.506], [0.002, -5.518, -5.504], [-1.594, -2.764, -5.515], [-0.001, -11.043, -5.507], [0.004, -0.001, -5.504], [-3.189, -9.203, -4.868], [1.596, -6.441, -4.869], [0.002, -3.678, -4.869], [0.001, -9.203, -4.866], [-1.594, -6.44, -4.869], [-3.19, -3.679, -4.87], [-4.781, -0.923, -4.868], [-1.594, -0.922, -4.872], [-3.188, -9.204, -2.917], [1.594, -6.443, -2.917], [0.0, -3.682, -2.917], [0.0, -9.204, -2.917], [-1.594, -6.443, -2.917], [-3.188, -3.682, -2.917], [-4.783, -0.92, -2.917], [-1.594, -0.92, -2.917], [-1.594, -8.284, -2.277], [-3.188, -5.522, -2.277], [-4.783, -2.761, -2.277], [1.594, -8.284, -2.277], [0.0, -5.522, -2.277], [-1.594, -2.761, -2.277], [0.0, -11.045, -2.277], [0.0, 0.0, -2.277], [-1.594, -8.284, -0.32], [-3.188, -5.522, -0.32], [-4.783, -2.761, -0.32], [1.594, -8.284, -0.32], [0.0, -5.522, -0.32], [-1.594, -2.761, -0.32], [0.0, -11.045, -0.32], [0.0, 0.0, -0.32], [-3.188, -9.204, 0.32], [1.594, -6.443, 0.32], [0.0, -3.682, 0.32], [0.0, -9.204, 0.32], [-1.594, -6.443, 0.32], [-3.188, -3.682, 0.32], [-4.783, -0.92, 0.32], [-1.594, -0.92, 0.32], [-3.188, -9.204, 2.277], [1.594, -6.443, 2.277], [0.0, -3.682, 2.277], [0.0, -9.204, 2.277], [-1.594, -6.443, 2.277], [-3.188, -3.682, 2.277], [-4.783, -0.92, 2.277], [-1.594, -0.92, 2.277], [-1.594, -8.284, 2.917], [-3.188, -5.522, 2.917], [-4.783, -2.761, 2.917], [1.594, -8.284, 2.917], [0.0, -5.522, 2.917], [-1.594, -2.761, 2.917], [0.0, -11.045, 2.917], [0.0, 0.0, 2.917], [-1.596, -8.281, 4.87], [-3.19, -5.525, 4.876], [-4.787, -2.77, 4.877], [1.592, -8.282, 4.88], [-0.007, -5.525, 4.877], [-1.6, -2.765, 4.875], [-0.004, -11.047, 4.872], [-0.005, -0.005, 4.872], [-3.184, -9.208, 5.497], [1.59, -6.435, 5.511], [-0.009, -3.685, 5.514], [-0.008, -9.206, 5.5], [-1.599, -6.445, 5.517], [-3.19, -3.687, 5.514], [-4.786, -0.928, 5.503], [-1.601, -0.926, 5.508], [-3.177, -9.216, 7.451], [-0.013, -9.208, 7.457], [1.585, -6.43, 7.474], [-4.79, -0.938, 7.455], [-3.192, -3.698, 7.474], [-0.018, -3.691, 7.473], [-1.61, -0.932, 7.466], [-1.605, -6.451, 7.485], [1.598, -8.292, 8.039], [-1.598, -8.29, 8.115], [-0.019, -5.523, 8.121], [-0.007, -0.016, 8.082], [-3.191, -5.527, 8.13], [-3.205, -0.005, 8.091], [-4.791, -2.78, 8.095], [-1.609, -2.77, 8.122], [1.615, -8.285, 9.967], [-6.391, -0.026, 10.026], [-0.032, -11.04, 10.048], [-0.03, -5.521, 10.101], [-4.794, -2.791, 10.038], [-1.598, -8.29, 10.105], [-1.62, -2.775, 10.086], [-3.191, -5.534, 10.116], [-1.608, -6.444, 10.787], [0.036, -9.208, 10.696], [-1.619, -0.928, 10.717], [-3.215, -9.24, 10.703], [-4.801, -0.949, 10.69], [1.581, -6.475, 10.676], [-0.011, -3.658, 10.761], [-3.216, -3.673, 10.793], [1.36, -8.708, 12.827], [-1.693, -0.514, 13.118], [1.134, -6.127, 13.12], [-4.697, -1.405, 13.162], [-2.815, -9.863, 13.211], [-3.355, -4.053, 13.293], [0.062, -3.681, 13.336], [-0.986, -7.968, 13.234], [-0.613, -10.232, 14.342], [-1.466, -5.698, 14.028], [-3.533, -7.157, 14.698], [1.692, -9.488, 15.144], [-2.506, -1.428, 15.263], [-4.737, -2.824, 15.356], [-5.848, -0.392, 15.451], [0.838, -5.376, 15.517], [-2.291, -4.046, 15.802], [-1.36, -6.786, 16.298], [-0.581, -9.713, 16.782], [-0.482, -2.574, 16.841], [1.835, -10.922, 17.166], [-3.616, -8.358, 17.295], [-3.834, -1.305, 17.611], [-4.465, -4.061, 17.592], [0.92, -6.687, 18.001], [-2.392, -10.675, 18.552], [-1.345, -7.949, 18.51], [-2.222, -5.367, 18.492], [0.921, -9.327, 19.062], [-1.569, -1.474, 18.986], [-0.319, -3.744, 19.513], [-3.487, -7.446, 20.053], [-4.57, -5.086, 19.92], [-3.865, -2.538, 20.14], [-0.363, -6.464, 20.634], [-1.402, -9.295, 20.633], [-5.704, -0.777, 20.971], [-2.27, -4.762, 21.114], [-1.449, -2.109, 21.308], [1.2, -10.564, 21.291]]}}, {"contact_face": "(101)", "contact_strains_percent": [-0.9, -6.5], "area_angstrom2": 35.2, "formula": "Ga65N36Pd7", "electron_barrier_eV": 0.96, "hole_barrier_eV": 2.2, "interface_energy_J_per_m2": 0.98, "rough_electron_barrier_at_the_opposite_face_eV": 1.23, "k_mesh": [6, 6, 1], "largest_force_eV_per_angstrom": 0.087, "relaxation_settled": true, "thickest_mixed_layer_angstrom": 0.0, "contact_atoms": 36, "contact_atoms_over_3.6_angstrom_from_the_semiconductors": 26, "structure_from_the_learned_potential": {"lattice_angstrom": [[6.377, 0.0, 0.0], [-3.188, 5.523, 0.0], [4.03, -2.157, 40.936]], "species": ["Ga", "Ga", "Ga", "Ga", "Pd", "Ga", "Ga", "Ga", "Ga", "N", "N", "N", "N", "Ga", "Ga", "Ga", "Ga", "N", "N", "N", "N", "Ga", "Ga", "Ga", "Ga", "N", "N", "N", "N", "Ga", "Ga", "Ga", "Ga", "N", "N", "N", "N", "Ga", "Ga", "Ga", "Ga", "N", "N", "N", "N", "Ga", "Ga", "Ga", "Ga", "N", "N", "N", "N", "Ga", "Ga", "Ga", "Ga", "N", "N", "N", "N", "Ga", "Ga", "Ga", "Ga", "N", "N", "N", "N", "Ga", "Ga", "Ga", "Ga", "N", "N", "N", "N", "Ga", "Ga", "Ga", "Ga", "Pd", "Pd", "Ga", "Ga", "Ga", "Ga", "Ga", "Pd", "Ga", "Ga", "Ga", "Ga", "Ga", "Pd", "Ga", "Ga", "Ga", "Ga", "Ga", "Pd", "Ga", "Ga", "Ga", "Ga", "Ga", "Pd", "Ga"], "cartesian_positions_angstrom": [[2.088, 3.037, -15.634], [3.934, 0.113, -15.547], [-0.287, 1.418, -15.185], [-2.432, 4.301, -14.406], [0.02, 3.632, -14.155], [3.205, 0.182, -12.677], [1.784, 2.525, -12.676], [6.143, 0.21, -12.622], [4.695, 2.462, -12.612], [-0.001, 5.52, -10.7], [1.618, 2.758, -10.703], [-0.001, 0.011, -10.699], [4.78, 2.755, -10.677], [-1.592, 4.6, -10.08], [1.588, 4.592, -10.064], [0.016, 1.862, -10.042], [3.191, 1.832, -10.015], [-1.595, 4.603, -8.122], [1.596, 4.601, -8.114], [0.006, 1.845, -8.102], [3.191, 1.838, -8.084], [3.191, 5.522, -7.463], [-0.0, 5.516, -7.457], [-1.59, 2.767, -7.456], [1.598, 2.765, -7.449], [0.001, -0.0, -5.515], [4.785, 2.762, -5.511], [0.001, 5.52, -5.512], [1.596, 2.762, -5.507], [1.596, 4.603, -4.865], [3.191, 1.84, -4.867], [-1.594, 4.603, -4.866], [0.001, 1.841, -4.866], [1.594, 4.602, -2.917], [3.188, 1.841, -2.917], [-1.594, 4.602, -2.917], [0.0, 1.841, -2.917], [0.0, 0.0, -2.277], [4.783, 2.761, -2.277], [0.0, 5.522, -2.277], [1.594, 2.761, -2.277], [0.0, 0.0, -0.32], [4.783, 2.761, -0.32], [0.0, 5.522, -0.32], [1.594, 2.761, -0.32], [1.594, 4.602, 0.32], [3.188, 1.841, 0.32], [-1.594, 4.602, 0.32], [0.0, 1.841, 0.32], [1.594, 4.602, 2.277], [3.188, 1.841, 2.277], [-1.594, 4.602, 2.277], [0.0, 1.841, 2.277], [0.0, 0.0, 2.917], [4.783, 2.761, 2.917], [0.0, 5.522, 2.917], [1.594, 2.761, 2.917], [-0.003, 0.001, 4.879], [4.783, 2.76, 4.878], [-0.003, 5.521, 4.88], [1.591, 2.761, 4.875], [1.594, 4.599, 5.5], [3.185, 1.843, 5.497], [-1.599, 4.6, 5.503], [0.001, 1.842, 5.507], [3.181, 1.844, 7.461], [1.591, 4.596, 7.469], [-1.606, 4.598, 7.473], [0.005, 1.844, 7.478], [3.183, 0.003, 8.057], [4.776, 2.752, 8.085], [6.365, 0.002, 8.087], [1.6, 2.762, 8.111], [3.179, 0.011, 10.019], [4.776, 2.742, 10.053], [6.352, 0.008, 10.066], [1.609, 2.767, 10.101], [-1.612, 4.594, 10.662], [1.582, 4.611, 10.728], [0.003, 1.84, 10.707], [3.199, 1.847, 10.775], [-0.08, 5.425, 12.627], [3.864, 3.898, 13.038], [-0.223, 2.962, 13.124], [0.797, 0.763, 13.348], [1.729, 4.521, 14.136], [3.077, 1.852, 14.174], [-1.499, 3.669, 15.393], [0.83, 2.206, 15.508], [5.017, 0.994, 15.841], [1.738, 0.213, 16.902], [0.909, 4.265, 16.818], [3.051, 2.601, 16.98], [-0.113, 2.0, 18.092], [3.986, 0.588, 18.416], [3.071, 4.838, 18.598], [-0.138, 4.105, 19.752], [3.968, 2.624, 19.748], [1.716, 1.065, 19.787], [4.885, 0.385, 20.959], [-2.404, 4.568, 21.216], [1.71, 3.256, 21.424], [-1.483, 2.567, 22.623], [0.758, 1.054, 22.561], [-0.142, 5.044, 22.672], [2.949, 4.34, 23.745], [0.815, 3.02, 24.0], [3.061, 1.598, 24.282]]}, "structure_relaxed_in_r2scan": {"lattice_angstrom": [[6.377, 0.0, 0.0], [-3.188, 5.523, 0.0], [4.086, -2.154, 41.011]], "species": ["Ga", "Ga", "Ga", "Ga", "Pd", "Ga", "Ga", "Ga", "Ga", "N", "N", "N", "N", "Ga", "Ga", "Ga", "Ga", "N", "N", "N", "N", "Ga", "Ga", "Ga", "Ga", "N", "N", "N", "N", "Ga", "Ga", "Ga", "Ga", "N", "N", "N", "N", "Ga", "Ga", "Ga", "Ga", "N", "N", "N", "N", "Ga", "Ga", "Ga", "Ga", "N", "N", "N", "N", "Ga", "Ga", "Ga", "Ga", "N", "N", "N", "N", "Ga", "Ga", "Ga", "Ga", "N", "N", "N", "N", "Ga", "Ga", "Ga", "Ga", "N", "N", "N", "N", "Ga", "Ga", "Ga", "Ga", "Pd", "Pd", "Ga", "Ga", "Ga", "Ga", "Ga", "Pd", "Ga", "Ga", "Ga", "Ga", "Ga", "Pd", "Ga", "Ga", "Ga", "Ga", "Ga", "Pd", "Ga", "Ga", "Ga", "Ga", "Ga", "Pd", "Ga"], "cartesian_positions_angstrom": [[1.966, 3.167, -15.711], [3.854, 0.201, -15.484], [-0.368, 1.542, -15.386], [-2.507, 4.244, -14.356], [-0.001, 3.673, -14.134], [3.265, 0.227, -12.662], [1.663, 2.397, -12.662], [6.231, 0.294, -12.626], [4.734, 2.422, -12.623], [0.005, 5.527, -10.682], [1.616, 2.752, -10.688], [-0.001, 0.011, -10.683], [4.778, 2.756, -10.668], [-1.59, 4.601, -10.094], [1.593, 4.59, -10.079], [0.009, 1.858, -10.033], [3.192, 1.838, -10.014], [-1.588, 4.599, -8.114], [1.601, 4.596, -8.108], [0.008, 1.841, -8.085], [3.195, 1.836, -8.07], [3.195, 5.515, -7.472], [0.005, 5.511, -7.467], [-1.588, 2.766, -7.461], [1.601, 2.763, -7.455], [0.001, -0.001, -5.511], [4.784, 2.763, -5.504], [0.0, 5.52, -5.507], [1.594, 2.762, -5.501], [1.595, 4.603, -4.873], [3.189, 1.84, -4.875], [-1.594, 4.603, -4.873], [-0.0, 1.84, -4.874], [1.594, 4.602, -2.917], [3.188, 1.841, -2.917], [-1.594, 4.602, -2.917], [0.0, 1.841, -2.917], [0.0, 0.0, -2.277], [4.783, 2.761, -2.277], [0.0, 5.522, -2.277], [1.594, 2.761, -2.277], [0.0, 0.0, -0.32], [4.783, 2.761, -0.32], [0.0, 5.522, -0.32], [1.594, 2.761, -0.32], [1.594, 4.602, 0.32], [3.188, 1.841, 0.32], [-1.594, 4.602, 0.32], [0.0, 1.841, 0.32], [1.594, 4.602, 2.277], [3.188, 1.841, 2.277], [-1.594, 4.602, 2.277], [0.0, 1.841, 2.277], [0.0, 0.0, 2.917], [4.783, 2.761, 2.917], [0.0, 5.522, 2.917], [1.594, 2.761, 2.917], [-0.006, 0.008, 4.869], [4.78, 2.766, 4.87], [-0.005, 5.526, 4.872], [1.591, 2.768, 4.866], [1.592, 4.606, 5.506], [3.184, 1.848, 5.501], [-1.604, 4.607, 5.506], [-0.0, 1.849, 5.509], [3.185, 1.849, 7.449], [1.594, 4.606, 7.46], [-1.611, 4.607, 7.46], [0.009, 1.855, 7.462], [3.181, 0.007, 8.064], [4.78, 2.76, 8.095], [6.365, 0.019, 8.103], [1.605, 2.769, 8.12], [3.16, 0.013, 10.006], [4.783, 2.753, 10.039], [6.346, 0.041, 10.067], [1.622, 2.781, 10.09], [-1.629, 4.605, 10.695], [1.572, 4.629, 10.726], [0.013, 1.874, 10.752], [3.208, 1.849, 10.794], [-0.046, 5.432, 12.665], [3.82, 3.809, 12.967], [-0.209, 2.939, 13.097], [0.808, 0.653, 13.397], [1.724, 4.447, 14.195], [3.103, 1.822, 14.254], [-1.513, 3.618, 15.316], [0.789, 2.123, 15.498], [4.969, 0.883, 15.882], [1.643, 0.094, 16.903], [0.845, 4.151, 16.898], [2.978, 2.536, 17.064], [-0.148, 1.931, 18.095], [3.936, 0.544, 18.436], [3.033, 4.777, 18.578], [-0.122, 4.044, 19.843], [3.936, 2.645, 19.749], [1.656, 1.131, 19.777], [4.873, 0.478, 21.047], [-2.355, 4.597, 21.262], [1.771, 3.359, 21.51], [-1.434, 2.621, 22.705], [0.758, 1.132, 22.537], [-0.105, 5.086, 22.759], [3.024, 4.444, 23.841], [0.931, 3.029, 24.074], [3.155, 1.685, 24.35]]}}], "notes_on_the_results": {"notes": ["the search could add or remove atoms at the chemical potentials given, as if from a reservoir, and the interface energy includes what that gained; had the two crystals been their only source, with pure elements left over, the same cells would give 1.16 J/m², or less if those elements reacted in turn"]}, "run_times": ["structure search with the learned potential PET-MAD, 2 runs (108 to 199 atoms): 644 to 1,328 s each on 16 vCPUs (AMD EPYC).", "r²SCAN relaxation in our DFT code, 2 runs (108 to 199 atoms): 99 to 345 s each on 16 vCPUs (AMD EPYC, Intel Xeon).", "r²SCAN single point in our DFT code (199 atoms): 848 s on 16 vCPUs (AMD EPYC).", "r²SCAN single point in our DFT code (108 atoms): 189 s on 16 vCPUs (AMD EPYC)."]}